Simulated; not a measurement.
{"formula": "Eu3IrO7", "space_group": "Cmcm", "property": "Mössbauer parameters", "of": {"nucleus": "193Ir"}, "method": {"name": "r²SCAN", "program": "dft", "known_error": "These runs use the DFT code's usual PAW data, as the ground state did."}, "notes": ["The hyperfine field rests on the calculated magnetic order, leaves out its orbital and dipolar parts, which can be as large, and isn't given as a value. It has hardly been tested at this nucleus, and may be several times off.", "Spin–orbit coupling is left out, which can move the gradients at and beside Eu and Ir. In our tests it moved some heavy elements' by next to nothing, and Bi's in Bi₂Se₃ by over half.", "The gradients are those of the magnetic state, whose order, uneven filling of the orbitals or slight distortion can give a site a gradient or an asymmetry that the structure's symmetry forbids.", "The gradient at Ir depends on how its open d shell is filled, which spin–orbit coupling, left out here, can change. In our tests on four salts of Fe with nearly degenerate d orbitals, the splittings were mostly 1.6 to 3 times too large.", "The remaining notes are on the crystal's structure and ground state.", "r²SCAN can make the volume of a compound of divalent Eu 5% too small. It also binds trivalent Eu too weakly, by about 0.6 eV for each Eu atom beyond its usual error, in our test against measurement.", "The magnetic orders were compared without spin–orbit coupling, which is strong on Ir, and can change which is lowest.", "r²SCAN can give a metal moments that are too large, or that the real one lacks, and can choose the wrong order."], "caution": "The crystal's structure or ground state is in some doubt; see the notes after the results.", "structure": {"cell": {"a": 10.791, "b": 7.303, "c": 7.442}, "sites": [["Eu", "4a", 0, 0, 0], ["Eu", "8g", 0.2259, 0.3013, 0.25], ["Ir", "4b", 0, 0.5, 0], ["O", "4c", 0, 0.4064, 0.25], ["O", "8g", 0.1316, 0.0276, 0.25], ["O", "16h", 0.1263, 0.3146, 0.5414]], "relaxed_in": "r²SCAN", "starting_structure": "a calculated one from the Materials Project"}, "values": {"sites": {"Ir": {"isomer_shift_mm_per_s": 0.05, "quadrupole_splitting_mm_per_s": -3.05, "Vzz_1e21_V_per_m2": -19.7, "asymmetry": 0.16, "Vzz_axis": "along b", "contact_hyperfine_field_T": null}}}, "ground_state": {"method": "r²SCAN", "program": "dft", "energy_above_hull_meV_per_atom": 0, "magnetic_order": "ferrimagnetic"}, "notes_on_the_results": {"notes": ["The parameters are for atoms at rest. Velocities are for the γ ray of 73 keV. The splitting has the sign of eQVzz, for the ground level's tabulated quadrupole moment Q of +751 mb (Stone, IAEA, INDC(NDS)-0833, 2021).", "At Ir the calculation gives a contact hyperfine field of +66.8 T, counted as positive along the crystal's net spin moment.", "By Löwdin's projections in the DFT code, Ir's d orbitals hold 6.72 electrons, and dxy + dx²−y² − (dxz + dyz)/2 − dz² is −0.06, with z along the axis of Vzz. These counts move charge from anions to cations, so they compare only between sites with like neighbours, and to about 0.03 electron. A positive imbalance makes Vzz more positive, but uneven p orbitals, which aren't counted, often outweigh it.", "The isomer shift is against Ir metal, from the density at the nucleus by a straight line that is fitted to the measured shifts of 7 sites. So few sites make the known error itself unsure, and five of them are complex ions, which we calculated in salts of our own choice.", "The remaining notes are on the crystal's structure and ground state.", "Its Eu has a moment of about 6 μB, which marks it as trivalent, or nearly so. The real trivalent ion has no moment in its ground state, since its orbital moment, which is left out here, cancels its spin. r²SCAN also puts its one empty majority-spin 4f level at or just above the Fermi level, which closes any real gap or makes it far too narrow.", "r²SCAN puts europium's filled 4f states too high, which often closes a gap, and then makes its magnetic order unreliable. In that functional the crystal's electrons nearly fill whole bands, so the real one may well be a semiconductor."]}, "run_times": {"this_property": ["r²SCAN single point with electric field gradients (22 atoms, 700 k-points, spin-polarised): 2.3 min on 16 vCPUs (Intel Xeon).", "r²SCAN single point with electric field gradients on a coarser k-mesh as a check (22 atoms, 300 k-points, spin-polarised): 79 s on 16 vCPUs (Intel Xeon).", "r²SCAN single point (22 atoms, 300 k-points, spin-polarised): 2.7 min on 16 vCPUs (AMD EPYC).", "Together these used 1.7 vCPU-hours."]}}